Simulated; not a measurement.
{"formula": "Co2CrIn", "space_group": "Fm-3m", "property": "magnetocrystalline anisotropy and orbital moments", "method": {"name": "r²SCAN with spin–orbit coupling, in the projected form, by second variation, summed by tetrahedra", "program": "dft", "known_error": "On 20 ferromagnetic metals in our tests, given their measured structures and orders, it had the measured easy direction for 16 and the anisotropy constant within a factor of two for 10, but another order can reverse its sign. r²SCAN has no unique form for spins that can tilt. On 60 random magnets with small cells, in the DFT code but with smearing, older PAW data and coarser k-meshes, the spin–orbit part in its multicollinear form, which we trust less, differed from the projected form's by a median of 21%, and had the other sign for 6. In the projected form, second variation came within 10% of self-consistent runs for 56 of the 58 of those that had both."}, "notes": ["The anisotropy is for 0 K, and includes the dipolar energy. We haven't tested the orbital moments against measurements.", "The remaining notes are on the crystal's structure and ground state.", "r²SCAN puts the magnetic metals Cr, Fe and Co too low in energy beside many of their compounds, so one that has been made can seem unstable, most of all where that element is among its competing phases.", "r²SCAN can give a metal moments that are too large, or that the real one lacks, and can choose the wrong order."], "caution": "The crystal's structure or ground state is in some doubt; see the notes after the results.", "values": {"anisotropy_constant_MJ_per_m3": -0.18, "anisotropy_energy_meV_per_magnetic_atom": -0.02, "easy_plane_at_right_angles_to": "[1 1 −1]", "direction_is_clear_of_the_k_point_error": true, "orbital_moments_μB": {"spins along [1 1 −1]": {"Co": 0.046, "Cr": -0.007}, "spins along [1 −1 0]": {"Co": 0.056, "Cr": -0.016}}}, "structure": {"cell": {"a": 6.023}, "sites": [["Co", "8c", 0.25, 0.25, 0.25], ["Cr", "4a", 0, 0, 0], ["In", "4b", 0.5, 0.5, 0.5]], "relaxed_in": "r²SCAN", "starting_structure": "a calculated one from the Materials Project"}, "ground_state": {"method": "r²SCAN", "program": "dft", "energy_above_hull_meV_per_atom": 209, "magnetic_order": "antiferromagnetic"}, "notes_on_the_results": {"notes": ["In the calculated order, spins are opposed in 1/4 of the Co–Cr pairs at 2.61 Å and in half of the Co–Co pairs at 3.01 Å. The real crystal's pattern can be another.", "Spin–orbit coupling is added to the collinear state by second variation. In r²SCAN the spin moments within atomic spheres are Co ±1.33, Cr ±2.72 μB. The magnetic atoms are taken to be those of Co and Cr.", "The spins lie in the plane at right angles to [1 1 −1]. Along [1 1 −1] they cost 0.0199 meV per magnetic atom more, so K = −0.175 MJ/m³, to within about 0.020 from the k-points and how they are summed. The order has less symmetry than the crystal, and this is for the domain whose spins are reversed by the shortest step along [110] and kept by that along [011].", "In meV per magnetic atom, the energy along [1 −1 0] less that along [1 1 −1] is made of +0.043 from spin–orbit coupling in second variation with smearing, +0.005 from removing the smearing and −0.067 from the dipolar fields between the atoms (without a sample's shape). Half the change in each element's spin–orbit energy is Co +0.034, Cr −0.015, In +0.021. That splits what two elements cause together equally between them, and would add up to the first part if second order were exact.", "Orbital moments are means over a site's atoms, projected on orthogonalised (Löwdin) atomic orbitals, in second variation, and positive where parallel to the atom's spin.", "The dipolar part is summed over the spin density of the run without spin–orbit coupling. It leaves out each atom's field on itself, taking an atom to be all the points that lie nearest to it. With touching spheres as the atoms, it would be −0.068 meV per magnetic atom, in place of −0.067.", "In its projected form, r²SCAN sees the spin density only along the direction that is being tested, so a tilt of the spins away from that direction has no exchange field.", "The finest k-mesh has 3,136 points. The directions' energies are summed on it by tetrahedra, which have no smearing but converge more slowly with the k-mesh. The density, the spin and orbital moments and the elements' shares have a Gaussian smearing of 0.1 eV. The PAW data and the cutoff, of 561 eV, are the defaults of the DFT code.", "The remaining notes are on the crystal's structure and ground state.", "In its magnetic order, a distortion strains the crystal by up to 1.0% and shifts atoms by up to 0.04 Å, which is averaged out in the structure that is given."]}, "run_times": {"this_property": ["r²SCAN single point (8 atoms, 392 k-points, spin-polarised): 12 s on 4 vCPUs (Intel Xeon).", "NumPy and SciPy, dipolar sum over the spin density: 2 s on 4 vCPUs (Intel Xeon).", "r²SCAN single point with force-theorem magnetic anisotropy, continued from the converged state, 2 runs (8 atoms, 392 k-points, spin-polarised): 45 s and 2.4 min (3,136-point k-mesh for the non-self-consistent bands) on 4 vCPUs (Intel Xeon).", "Together these used 13 vCPU-minutes."]}}